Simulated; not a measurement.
{"formula": "NaAg2Br2Cl", "space_group": "Cmc2_1", "property": "refractive index and optical absorption", "method": {"name": "r²SCAN+rVV10 by independent particles, moved to HSE06's gap, without excitons, local fields, phonons or spin–orbit coupling", "program": "dft", "known_error": "In our tests on 54 crystals with direct gaps over 1.2 eV, it missed the refractive index measured below the gap by 3% on average, while Abbe numbers were about a quarter too high, and absorption near the edge was often only half the measured."}, "notes": ["The onsets share the error of HSE06's gap. In our tests on 80 compounds of Cu or Ag, HSE06 missed the measured gap by 0.35 eV on average, and was usually too narrow.", "The remaining notes are on the crystal's structure and ground state.", "r²SCAN+rVV10 puts Cu's and Ag's filled d levels too high, so such a compound's gap is typically 1 to 2 eV too narrow, and can close."], "structure": {"cell": {"a": 12.915, "b": 7.755, "c": 7.075}, "sites": [["Na", "4a", 0, 0.1629, 0], ["Ag", "8b", 0.1641, 0.3246, 0.4705], ["Br", "8b", 0.1681, 0.3475, 0.8517], ["Cl", "4a", 0, 0.1575, 0.3726]], "relaxed_in": "r²SCAN+rVV10", "starting_structure": "a calculated one from the Alexandria database"}, "values": {"refractive_index_at_long_wavelengths": 1.79, "electronic_permittivity": 3.2, "refractive_index_at_589_nm": 1.84, "refractive_index_at_589_nm_by_polarisation": {"along a": 1.82, "along b": 1.85, "along c": 1.85}, "birefringence_at_long_wavelengths": 0.024, "birefringence_at_589_nm": 0.029, "abbe_number": 21, "onset_of_direct_absorption_at_1_per_μm_eV": 3.3, "onset_above_band_gap_eV": 0.02, "onset_of_direct_absorption_at_10_per_μm_eV": 4.71, "direct_absorption_at_589_nm_per_μm": 0, "efficiency_of_an_ideal_solar_cell_0.5_μm_thick_by_direct_absorption_percent": 2.2}, "ground_state": {"method": "r²SCAN+rVV10", "program": "dft", "energy_above_hull_meV_per_atom": 116, "magnetic_order": "none"}, "notes_on_the_results": {"notes": ["Every transition is moved up by 0.98 eV, which makes the least direct gap 3.28 eV, as in HSE06. That is also its band gap.", "The transition across r²SCAN+rVV10's least direct gap, at Γ, is allowed: its Kane energy 2|p|²/m is 2.87 eV, as a mean over polarisations (2.8 along a, 2.9 along b and 2.9 along c). That is summed over the 3 transitions within about 0.03 eV of the lowest.", "The polarisations' onsets lie close together: their spread, from where one reaches 1 per μm to where all do, is 0.02 eV.", "Up to 10 eV, the mean ε₂, smoothed by 0.1 eV, has peaks of 1.9 at 6.4 eV and 4.0 at 8.3 eV."]}, "run_times": {"this_property": ["HSE06 single point with band energies (12 atoms, 36 k-points, bands at 4 k-points): 22 s on 16 vCPUs (AMD EPYC).", "r²SCAN+rVV10 single point with independent-particle optics (12 atoms, 48 k-points, 24-point k-mesh for the optics, 131 bands, k·p interpolation between the k-points): 2.4 min on 4 vCPUs (Intel Xeon).", "r²SCAN+rVV10 single point with independent-particle optics (12 atoms, 48 k-points, 1 k-point for the optics, 23 empty bands): 40 s on 4 vCPUs (Intel Xeon).", "Together these used 18 vCPU-minutes."]}}